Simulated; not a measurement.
{"formula": "C22H26N4O2S2", "space_group": "P-1", "property": "Bader charges", "method": {"name": "r²SCAN+rVV10, with Bader's analysis of the density", "program": "our DFT code", "known_error": "In our tests on over 100 crystals, our DFT code's and VASP's mean charges of an element differed by 0.01 e in the median, and by about 0.3 e at most, in perchlorates, where our DFT code's match a calculation with all the electrons."}, "notes": ["Sites are numbered by element in the order of the structure's list, and are given only where an element's atoms differ by 0.05 e or more.", "A Bader charge is not an oxidation state: in a salt it's usually smaller, and in an alloy it also counts how the atoms share the space.", "Our own script averages the atoms' charges, and gives any maximum of the density on a bond between two like atoms of a non-metal or metalloid to those atoms.", "The remaining notes are on the crystal's structure and ground state.", "In a crystal of molecules, the gap in r²SCAN+rVV10 was typically 35 to 45% narrower than by G₀W₀ in our tests."], "structure": {"cell": {"a": 4.685, "b": 9.956, "c": 11.182, "alpha": 96.64, "beta": 95.59, "gamma": 88.99}, "sites": [["C", "2i", 0.0312, 0.2198, 0.3772], ["C", "2i", 0.0323, 0.8106, 0.1061], ["C", "2i", 0.0614, 0.4294, 0.9855], ["C", "2i", 0.057, 0.5251, 0.6996], ["C", "2i", 0.1629, 0.4538, 0.3892], ["C", "2i", 0.1633, 0.6714, 0.0748], ["C", "2i", 0.1828, 0.7607, 0.7152], ["C", "2i", 0.2062, 0.3267, 0.4278], ["C", "2i", 0.2264, 0.6324, 0.7532], ["C", "2i", 0.3546, 0.9323, 0.2681], ["C", "2i", 0.3687, 0.8718, 0.776], ["H", "2i", 0.0667, 0.1211, 0.4083], ["H", "2i", 0.0807, 0.1545, 0.9749], ["H", "2i", 0.1207, 0.1933, 0.8265], ["H", "2i", 0.0958, 0.4241, 0.7252], ["H", "2i", 0.1587, 0.393, 0.0691], ["H", "2i", 0.2356, 0.4342, 0.9275], ["H", "2i", 0.2683, 0.636, 0.1574], ["H", "2i", 0.2956, 0.5382, 0.4299], ["H", "2i", 0.3292, 0.6816, 0.0143], ["H", "2i", 0.3317, 0.9681, 0.0952], ["H", "2i", 0.3731, 0.3091, 0.4985], ["H", "2i", 0.3758, 0.9498, 0.6132], ["H", "2i", 0.3983, 0.618, 0.8227], ["O", "2i", 0.455, 0.8773, 0.8841], ["N", "2i", 0.2476, 0.9112, 0.1532], ["N", "2i", 0.4418, 0.9659, 0.7032], ["S", "2i", 0.2526, 0.8494, 0.3794]], "relaxed_in": "r²SCAN+rVV10", "starting_structure": "a measured one from the Crystallography Open Database"}, "values": {"mean_charges_e": {"C": 0.22, "H": 0.11, "O": -1.22, "N": -1.3, "S": -0.04}, "charges_of_unlike_sites_e": {"C1": -0.05, "C2": 0.37, "C3": 0.03, "C4": -0.03, "C5": -0.03, "C6": 0.02, "C7": -0.04, "C8": -0.03, "C9": -0.03, "C10": 0.75, "C11": 1.46, "H1": 0.08, "H2": 0.05, "H3": 0.05, "H4": 0.06, "H5": 0.0, "H6": -0.01, "H7": 0.01, "H8": 0.06, "H9": 0.02, "H10": 0.51, "H11": 0.07, "H12": 0.48, "H13": 0.06}, "mean_basin_volumes_Å3": {"C": 9.3, "H": 6.0, "O": 18.2, "N": 13.2, "S": 32.3}}, "ground_state": {"method": "r²SCAN+rVV10", "program": "our DFT code", "energy_above_hull_meV_per_atom": 147, "magnetic_order": "none"}, "notes_on_the_results": {"notes": ["The remaining notes are on the crystal's structure and ground state.", "Its volume ends 6% smaller than in the measured structure from which it began. The calculation leaves out thermal and zero-point expansion."]}, "run_times": {"this_property": ["Our DFT code, r²SCAN+rVV10 single point with Bader charges (56 atoms, 84 k-points): 36 s on 16 vCPUs (AMD EPYC)."]}}